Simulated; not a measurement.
{"formula": "Na2H4Te2O7", "space_group": "P-1", "property": "band gap under pressure", "method": {"name": "r²SCAN, from cells of slightly less and more volume with the shape and atoms relaxed, at 0 K", "program": "dft", "known_error": "In our tests of r²SCAN on nine mostly stiff crystals without moments, the gap's dE/d ln V was on average 1.0 eV from the measured one and its dE/dP 7 meV per GPa, though a soft crystal's error per GPa can be many times that."}, "notes": ["The slopes leave out spin–orbit coupling, which can change them.", "The remaining notes are on the crystal's structure and ground state.", "The gap in r²SCAN is typically 20 to 30% too narrow, by our tests."], "caution": "Some of these results are doubtful; see the notes after them.", "structure": {"cell": {"a": 5.6, "b": 6.142, "c": 11.624, "alpha": 93.19, "beta": 92.28, "gamma": 102.51}, "sites": [["Na", "2i", 0.1022, 0.2777, 0.0498], ["Na", "2i", 0.395, 0.7184, 0.4332], ["H", "2i", 0.0896, 0.3932, 0.8089], ["H", "2i", 0.226, 0.4679, 0.6392], ["H", "2i", 0.3025, 0.5856, 0.8629], ["H", "2i", 0.4483, 0.6578, 0.687], ["Te", "2i", 0.0455, 0.9884, 0.637], ["Te", "2i", 0.4552, 0.9343, 0.1375], ["O", "2i", 0.0338, 0.7405, 0.3232], ["O", "2i", 0.1497, 0.484, 0.8814], ["O", "2i", 0.2293, 0.0513, 0.5025], ["O", "2i", 0.2656, 0.9977, 0.9489], ["O", "2i", 0.3686, 0.5762, 0.6153], ["O", "2i", 0.3804, 0.1053, 0.7181], ["O", "2i", 0.4176, 0.2218, 0.1773]], "relaxed_in": "r²SCAN", "starting_structure": "a measured one from the Crystallography Open Database"}, "values": {"gap_slope_with_pressure_meV_per_GPa": 4.6, "gap_slope_with_log_volume_eV": -0.09, "least_direct_gap_slope_with_log_volume_eV": -0.1, "hydrostatic_bulk_modulus_GPa": 20.2}, "ground_state": {"method": "r²SCAN", "program": "dft", "energy_above_hull_meV_per_atom": 0, "band_gap_eV": 4.17, "band_gap_with_spin_orbit_eV": 4.13, "magnetic_order": "none"}, "notes_on_the_results": {"notes": ["With 2% less and more volume (steps of 0.02 in ln V), and the shape and atoms relaxed, the pressure changes by +0.42 and −0.39 GPa, which is a bulk modulus of 20.2 GPa. Each 1% of volume changes a by 0.18%, b by 0.55% and c by 0.24%, and the angles too.", "The r²SCAN gap changes by +3 meV when squeezed and by −1 meV when stretched, so dE/d ln V is −0.09 eV and dE/dP is 4.6 meV per GPa. The two sides differ, so that slope is rough.", "The least direct gap changes by +2 meV when squeezed and by −2 meV when stretched, so its dE/d ln V is −0.10 eV and its dE/dP is 5.0 meV per GPa.", "A slope of under 1 eV in the volume is within the method's error, so even its sign is unsure."]}, "run_times": {"this_property": ["r²SCAN relaxation in a fixed cell, 9 runs (30 atoms, 112 k-points): from 36 s (5 steps) to 67 s (8 steps) on 16 vCPUs (AMD EPYC), summing to 7.8 min.", "r²SCAN single point with band energies, 3 runs (30 atoms, 24 k-points): from 10 s (bands at 45 k-points) to 13 s (bands at 61 k-points) on 16 vCPUs (AMD EPYC), summing to 35 s.", "Together these used 2.2 vCPU-hours."]}}